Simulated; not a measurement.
{"material": "amorphous Ge₄₈Sb₇Se₃₀Te₁₅", "family": "selector and phase-change alloys", "design": {"base": "Ge", "second": "Te", "second_percent": 15, "third": "Se", "third_percent": 30, "fourth": "Sb", "fourth_percent": 7}, "nominal_atomic_percent": {"Ge": 48.0, "Sb": 7.0, "Se": 30.0, "Te": 15.0}, "method": "One cell of this glass, which learned potentials quenched from the melt and DFT then relaxed. One cell's values scatter about the glass's. The melts were cooled under a load, which was chosen to bring six trial glasses near their measured densities. So fast a quench leaves more disorder than a real glass has, and the composition may really crystallise or unmix. VASP then calculated the cells in r²SCAN+rVV10 at one k-point, without spin. A cell counts as relaxed if no force is over 0.15 eV/Å. A learned potential proposes how the ions follow a strain or a field, and directions in which it slides are pinned. That can leave one cell's modulus a fifth too high. The moduli are Voigt's averages, an upper bound. Neighbours are counted within 0.4 Å of the sum of their covalent radii but not across four-membered rings, and their means are over the atoms. The mean bond length averages each kind of bond's median. The formation energy is from the elements' crystals and molecules, whose runs had their own cutoff and k-meshes, with no correction. The electrons' responses are plain r²SCAN's. The spectrum is of independent electrons on a finer mesh, with the empty bands raised by HSE06's shift. Tauc's line is fitted where α is 100,000 to 400,000 per cm. The index is at 1550 nm, from that spectrum alone. The index leaves out the defects' absorption, below the Tauc gap or under 0.25 eV in r²SCAN. A nearly gapless cell's index can be a fifth from the others'.", "check_against_measurements": {"summary": "Against measurements on chalcogenide films and glasses, this method's mean error, and its root-mean-square error in a change, were: density 3% low and 4% (32 cases, and 1 with no value); Young's modulus 14% low and 20% (32 cases); index 7% high and 11% (18 cases); dielectric constant κ 4% high and 24% (8 cases, and 2 with no value); Tauc gap 22% low and 29% (27 cases). Over amorphous materials of all sorts, they were 1% high and 2% for 50 bond lengths, and 1% high and 13% for 53 coordination numbers. Between like materials the Tauc gap did no better than predicting no change. There were too few cases to judge dielectric constant κ. No formation energy or thermal conductivity was compared.", "properties": {"density": {"bar": "met", "least_change_taken_as_resolved": "10%"}, "Young's modulus": {"bar": "missed, with an error in a change of 20%, against a bar of 13% and 44% for predicting no change", "least_change_taken_as_resolved": "22%"}, "refractive index": {"bar": "missed, with an error in a change of 11%, against a bar of 3.5% and 22% for predicting no change", "least_change_taken_as_resolved": "13%"}, "mean bond length": {"bar": "missed, with an error in a change of 2.7% among films, against a bar of 2% and 22% for predicting no change", "least_change_taken_as_resolved": "4%"}, "mean coordination number": {"bar": "missed, with an error in a change of 13% (15% among films), against a bar of 10% and 69% for predicting no change", "least_change_taken_as_resolved": "17%"}}, "failed": {"Tauc gap, between like materials": "an error in a change of 29%, against a bar of 9% and 24% for predicting no change"}}, "doubts": ["Its gap in r²SCAN is under 0.25 eV on the spectrum's finer mesh, and defect levels often inflate such a cell's ε∞, which here is 16.4."], "atoms_in_the_cell": {"Ge": 48, "Sb": 6, "Se": 30, "Te": 15}, "density_g_per_cm3": 5.191, "youngs_modulus_gpa": 32.572, "mean_coordination": 3.03, "mean_bond_length_angstrom": 2.58, "formation_energy_ev_per_atom": -0.029, "static_dielectric_constant": 28.175, "refractive_index": 4.465, "tauc_gap_ev": 0.458, "bulk_modulus_gpa": 23.279, "shear_modulus_gpa": 12.856, "electronic_dielectric_constant": 16.385, "hse06_gap_between_levels_at_gamma_ev": 0.605, "failures": [], "structure_from_the_learned_potential": {"cubic_cell_side_angstrom": 13.992, "positions_angstrom": {"Ge": [[0.385, 11.144, 1.677], [0.921, 10.599, 6.049], [0.195, 0.526, 12.586], [3.215, 1.974, 0.625], [9.206, 3.258, 10.894], [4.734, 13.087, 2.607], [13.378, 1.641, 3.079], [13.295, 8.914, 7.031], [11.679, 8.245, 5.104], [8.762, 12.192, 0.136], [13.474, 6.894, 8.522], [8.734, 8.982, 12.076], [11.674, 3.229, 11.365], [0.881, 6.042, 10.558], [8.345, 13.377, 2.231], [6.568, 3.295, 6.471], [6.006, 8.65, 0.945], [7.502, 6.656, 2.275], [8.132, 12.252, 9.506], [6.819, 0.678, 9.774], [9.819, 13.858, 12.5], [11.868, 1.317, 12.982], [0.562, 3.795, 9.128], [4.742, 8.592, 10.82], [7.93, 6.676, 12.496], [10.719, 7.19, 1.29], [3.84, 6.268, 3.139], [6.454, 12.369, 6.092], [10.059, 8.865, 8.15], [0.411, 4.727, 0.408], [8.583, 5.427, 4.322], [1.908, 11.174, 11.525], [2.951, 1.938, 3.172], [4.593, 3.585, 8.215], [8.365, 9.708, 9.72], [3.828, 10.326, 3.514], [4.758, 3.034, 4.475], [7.189, 10.397, 13.451], [7.291, 1.699, 1.944], [3.686, 12.654, 12.748], [10.618, 10.702, 0.826], [3.51, 0.61, 10.868], [3.219, 13.987, 8.405], [2.392, 7.112, 1.288], [12.544, 10.932, 11.829], [0.341, 13.251, 3.293], [2.847, 11.613, 7.41], [11.506, 4.368, 6.806]], "Sb": [[10.789, 13.637, 3.175], [12.172, 9.873, 2.916], [10.044, 1.338, 5.339], [3.36, 7.512, 6.482], [6.937, 11.547, 3.507], [11.095, 11.526, 5.075]], "Se": [[1.502, 9.468, 4.046], [8.985, 3.103, 3.694], [1.024, 3.38, 3.224], [12.505, 2.161, 5.335], [2.6, 5.622, 13.496], [13.502, 12.609, 5.605], [8.939, 5.519, 0.382], [5.628, 7.072, 13.015], [2.584, 5.524, 5.021], [1.578, 13.932, 0.463], [9.05, 8.616, 2.413], [2.385, 13.89, 4.423], [8.185, 1.668, 12.404], [7.792, 5.17, 10.658], [7.386, 5.625, 6.376], [6.0, 0.937, 3.938], [11.945, 10.315, 8.406], [6.597, 8.215, 9.215], [0.178, 12.837, 10.813], [9.43, 8.779, 5.832], [0.104, 6.859, 1.763], [8.623, 12.323, 7.087], [10.899, 8.867, 13.16], [13.892, 5.105, 6.908], [5.018, 10.639, 6.962], [5.458, 0.354, 7.461], [10.349, 12.937, 10.36], [12.497, 12.168, 0.148], [5.051, 2.571, 10.463], [12.478, 2.513, 9.214]], "Te": [[3.731, 6.006, 8.895], [1.677, 2.404, 11.551], [2.229, 9.867, 9.249], [5.444, 0.426, 0.22], [2.27, 2.365, 7.431], [3.428, 9.604, 0.874], [12.663, 5.533, 12.16], [0.535, 9.216, 12.572], [8.647, 2.249, 8.561], [10.875, 6.454, 8.848], [5.328, 4.336, 2.193], [11.624, 2.551, 1.269], [5.643, 11.184, 11.463], [5.349, 8.084, 4.292], [11.304, 5.744, 4.348]]}}, "structure_relaxed_by_dft": {"cubic_cell_side_angstrom": 13.957, "positions_angstrom": {"Ge": [[0.465, 11.062, 1.933], [0.873, 10.64, 6.18], [0.225, 0.465, 12.475], [3.256, 1.914, 0.574], [9.139, 3.229, 10.954], [4.754, 12.936, 2.591], [13.391, 1.685, 2.925], [13.166, 8.873, 6.931], [11.516, 8.152, 5.045], [8.826, 12.179, 0.161], [13.349, 6.999, 8.56], [8.701, 8.972, 12.051], [11.637, 3.2, 11.207], [0.784, 6.414, 10.735], [8.342, 13.351, 2.254], [6.623, 3.148, 6.536], [6.004, 8.838, 1.103], [7.384, 6.573, 2.247], [8.094, 12.234, 9.386], [6.65, 0.562, 9.799], [9.834, 13.838, 12.496], [11.887, 1.285, 12.85], [0.639, 3.902, 9.064], [4.623, 8.641, 10.925], [7.905, 6.679, 12.548], [10.709, 7.096, 1.321], [3.904, 6.275, 3.145], [6.648, 12.271, 6.042], [9.89, 8.809, 8.08], [0.478, 4.703, 0.336], [8.497, 5.355, 4.285], [1.948, 11.054, 11.387], [2.968, 1.869, 3.132], [4.612, 3.543, 8.206], [8.23, 9.673, 9.698], [3.669, 10.405, 3.629], [4.682, 2.994, 4.556], [7.217, 10.428, 13.442], [7.215, 1.685, 2.081], [3.648, 12.718, 12.745], [10.71, 10.651, 0.734], [3.558, 0.786, 10.87], [3.16, 13.932, 8.483], [2.491, 7.107, 1.265], [12.527, 10.781, 11.65], [0.232, 13.227, 3.389], [3.203, 11.609, 7.15], [11.5, 4.367, 6.892]], "Sb": [[10.811, 13.638, 3.07], [12.128, 9.762, 2.848], [10.119, 1.371, 5.291], [3.101, 7.47, 6.48], [6.974, 11.436, 3.472], [10.97, 11.472, 4.915]], "Se": [[1.346, 9.504, 4.055], [8.958, 3.045, 3.591], [1.089, 3.408, 3.007], [12.543, 2.297, 5.188], [2.709, 5.595, 13.429], [13.273, 12.587, 5.656], [8.885, 5.409, 0.439], [5.641, 7.215, 13.177], [2.513, 5.486, 4.912], [1.52, 13.937, 0.497], [8.988, 8.543, 2.306], [2.238, 13.944, 4.512], [8.242, 1.725, 12.588], [7.746, 5.157, 10.717], [7.537, 5.471, 6.456], [5.923, 0.842, 4.036], [11.754, 10.279, 8.298], [6.465, 8.085, 9.36], [0.209, 12.776, 10.667], [9.253, 8.673, 5.766], [0.199, 6.846, 1.709], [8.814, 12.463, 7.03], [10.907, 8.826, 13.036], [13.839, 5.261, 6.882], [5.51, 10.545, 7.194], [5.478, 0.317, 7.55], [10.295, 12.892, 10.354], [12.642, 11.964, 13.948], [4.995, 2.792, 10.531], [12.447, 2.584, 9.0]], "Te": [[3.649, 5.972, 8.816], [1.6, 2.456, 11.514], [2.413, 9.834, 9.042], [5.498, 0.258, 0.212], [2.32, 2.326, 7.426], [3.35, 9.717, 0.929], [12.517, 5.501, 12.133], [0.569, 8.903, 12.274], [8.535, 2.174, 8.632], [10.759, 6.444, 8.871], [5.323, 4.262, 2.208], [11.642, 2.642, 1.098], [5.64, 11.199, 11.465], [5.22, 8.121, 4.518], [11.207, 5.702, 4.185]]}}, "run_times": ["melt and quench on a learned NEP in LAMMPS, and an anneal on PET-MAD-S 1.6, 6 runs (99 to 101 atoms): 1,143 to 1,308 s each on 4 vCPUs (AMD EPYC).", "r²SCAN+rVV10 relaxation in VASP, 6 runs (99 to 101 atoms): 1,040 to 2,371 s each on 16 vCPUs (AMD EPYC).", "r²SCAN response to a field in VASP, with no result: 5,919 s on 16 vCPUs (AMD EPYC).", "r²SCAN+rVV10 elastic constants in VASP, 6 runs (99 to 101 atoms): 854 to 1,592 s each on 16 vCPUs (AMD EPYC).", "HSE06 levels in VASP, 4 runs (99 to 101 atoms): 176 to 378 s each on 16 vCPUs (AMD EPYC, Intel Xeon).", "r²SCAN optical spectrum in VASP, 4 runs (99 to 101 atoms): 588 to 652 s each on 16 vCPUs (AMD EPYC).", "r²SCAN response to a field in VASP, 3 runs (99 to 101 atoms): 2,261 to 6,665 s each on 16 vCPUs (AMD EPYC).", "r²SCAN+rVV10 force constants in VASP, 3 runs (99 to 101 atoms): 352 to 703 s each on 16 vCPUs (AMD EPYC, Intel Xeon)."]}